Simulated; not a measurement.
{"formula": "La2RuCu3Sn4", "space_group": "P-4m2", "property": "orbital make-up of the electronic states", "method": {"name": "r²SCAN, with Löwdin's projections of the states", "program": "our DFT code", "known_error": "In our tests on 61 crystals, our DFT code and VASP agreed within 0.05 eV on a centre and 1 point on a share nine times in ten, but another choice of orbitals often changes a share by 10 to 60% of itself, and typically moves a centre by 0.1 eV, or by 0.3 for an early metal's d and 0.7 for a metal's p."}, "notes": ["Our DFT code projects the states on free atoms' orbitals, made orthogonal by Löwdin's method, and our own script averages over energy, so counts and shares are approximate.", "A shell's centre is the mean energy of the middle 80% of its filled states, over all its element's atoms, and its marks are the means around their 10% and 90% points. Its count includes its share of the bonds, so a formally empty shell has one too.", "Energies are from the Fermi level, and states are counted down to −12 eV, or −17 for La 5d, Sn 5s and Sn 5p. A shell may have gaps between its marks, so its centre is a mean and needn't be a level. Weight in a distant band can pull a mark far out, and the centre too.", "Densities of states are of both spins, and are converged to about 5%, except beside narrow peaks and in dips. Those at the Fermi level are averaged over about 0.1 eV, so beside a steep edge they take in its tail.", "The rest of the states lies in shells that aren't named, such as most elements' outer s, or in no orbital, as between the atoms. Most metals' empty p shells aren't projected on, so their neighbours' counts and shares take in part of that weight.", "The d shell of La is wide enough to take in part of the neighbours' states, so its weight in the filled states and at the Fermi level can be too high.", "The f shell of La is empty in the free atom, so its count is mixed in from other states, and its weight in the filled states and at the Fermi level depends much on the projection.", "These states are calculated without spin–orbit coupling, which would split Sn 5p.", "The remaining notes are on the crystal's structure and ground state.", "The magnetic orders were compared without spin–orbit coupling, which is strong on Ru, and can change which is lowest."], "caution": "The crystal's structure or ground state is in some doubt; see the notes after the results.", "structure": {"cell": {"a": 4.508, "c": 10.668}, "sites": [["La", "2g", 0, 0.5, 0.2423], ["Ru", "1a", 0, 0, 0], ["Cu", "1b", 0.5, 0.5, 0], ["Cu", "2g", 0, 0.5, 0.6316], ["Sn", "1c", 0.5, 0.5, 0.5], ["Sn", "1d", 0, 0, 0.5], ["Sn", "2g", 0, 0.5, 0.8714]], "relaxed_in": "r²SCAN", "starting_structure": "a calculated one from the Alexandria database"}, "values": {"filled_shells": {"La 5d": {"electrons_per_atom": 2.2, "centre_eV": -2.3, "lower_mark_eV": -6.9, "upper_mark_eV": -0.3}, "La 4f": {"electrons_per_atom": 0.2, "centre_eV": -1.61, "lower_mark_eV": -4.5, "upper_mark_eV": -0.2}, "Ru 4d": {"electrons_per_atom": 7.5, "centre_eV": -1.94, "lower_mark_eV": -3.8, "upper_mark_eV": -0.6}, "Cu 3d": {"electrons_per_atom": 9.7, "centre_eV": -3.4, "lower_mark_eV": -4.1, "upper_mark_eV": -2.5}, "Sn 5s": {"electrons_per_atom": 1.4, "centre_eV": -7.7, "lower_mark_eV": -9.7, "upper_mark_eV": -2.9}, "Sn 5p": {"electrons_per_atom": 2.9, "centre_eV": -2.95, "lower_mark_eV": -5.9, "upper_mark_eV": -0.8}}, "states_at_the_fermi_level_per_eV_per_atom": 0.39, "mean_states_per_eV_per_atom_in_ranges_from_the_fermi_level": {"−1.5 to 0 eV": 0.61, "−0.3 to 0 eV": 0.51, "0 to 0.3 eV": 0.42, "0 to 1.5 eV": 0.43}, "shares_at_the_fermi_level_percent": {"La 5d": 29, "Sn 5p": 26, "Ru 4d": 21, "Cu 3d": 6, "Sn 5s": 5, "La 4f": 4, "the rest": 9}, "states_at_the_fermi_level_per_eV_per_atom_of_its_element": {"La 5d": 0.57, "La 4f": 0.081, "Ru 4d": 0.81, "Cu 3d": 0.085, "Sn 5s": 0.045, "Sn 5p": 0.26}}, "ground_state": {"method": "r²SCAN", "program": "our DFT code", "energy_above_hull_meV_per_atom": 53, "magnetic_order": "antiferromagnetic"}, "notes_on_the_results": {"notes": ["Within 1.5 eV of the Fermi level the density of states, per eV and atom and averaged over about 0.1 eV, is highest (0.83) at −1.25 eV. Within 1.5 eV of the Fermi level it is lowest (0.30) at +1.05 eV.", "The remaining notes are on the crystal's structure and ground state.", "Only some starts reach its moments, and DFT often gives such a metal moments that the real one lacks, so this one's may not be real."]}, "run_times": {"this_property": ["Our DFT code, r²SCAN single point with density of states (20 atoms, 6×6×6 k-mesh, 11×11×11 k-mesh for the density of states, spin-polarised): 4.2 min on 16 vCPUs (AMD EPYC)."]}}